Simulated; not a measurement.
{"formula": "LaRhGeSi", "space_group": "P2_1/m", "property": "electric field gradients and quadrupole couplings", "method": {"name": "r²SCAN", "program": "dft", "known_error": "In our tests on 74 crystals, 83 quadrupole couplings of various elements lay typically 10% from the measured ones, and within 25% four times in five, though small ones can be far off."}, "notes": ["The gradients are for atoms at rest. Vzz is the tensor's principal value of largest size. A coupling is the size of eQVzz/h, for the isotope's tabulated quadrupole moment Q (Stone, IAEA, INDC(NDS)-0833, 2021)."], "caution": "Some of these results are doubtful; see the notes after them.", "values": {"sites": {"La": {"Vzz_1e21_V_per_m2": 3.53, "asymmetry": 0.41, "Vzz_axis": "along a", "isotope": "139La", "quadrupole_coupling_size_MHz": 17.6, "highest_NQR_line_MHz": 3.7}, "Rh": {"Vzz_1e21_V_per_m2": -4.46, "asymmetry": 0.88}, "Ge": {"Vzz_1e21_V_per_m2": -10.1, "asymmetry": 0.64, "isotope": "73Ge", "quadrupole_coupling_size_MHz": 47.7, "highest_NQR_line_MHz": 7.68}, "Si": {"Vzz_1e21_V_per_m2": -2.73, "asymmetry": 0.44}}}, "structure": {"cell": {"a": 4.52, "b": 4.197, "c": 8.518, "beta": 101.49}, "sites": [["La", "2e", 0.088, 0.25, 0.1998], ["Rh", "2e", 0.3731, 0.25, 0.6006], ["Ge", "2e", 0.4486, 0.25, 0.9058], ["Si", "2e", 0.8314, 0.25, 0.5098]], "relaxed_in": "r²SCAN", "starting_structure": "a guess, made by putting other elements into another crystal's structure, and relaxing or resizing it with learned potentials"}, "ground_state": {"method": "r²SCAN", "program": "dft", "energy_above_hull_meV_per_atom": 0, "magnetic_order": "none"}, "notes_on_the_results": {"notes": ["At Rh, Ge and Si, a coarser mesh of k-points may change the gradient by up to a quarter, or by 0.04 × 10²¹ V/m² where it is small.", "Where the asymmetry is near 1, Vzz's sign and axis say little."]}, "run_times": {"this_property": ["r²SCAN single point with electric field gradients, 2 runs (8 atoms): 10 s (1,188 k-points) and 24 s (2,520 k-points) on 16 vCPUs (AMD EPYC)."]}}